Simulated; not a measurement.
{"formula": "NaErO2", "space_group": "C2/c", "property": "point defect", "of": {"defect": "interstitial H"}, "method": {"name": "DD-RSH-CAM supercell at one k-point, with the atoms held where r²SCAN left them after a search in PBEsol, and corrected for its size", "program": "VASP 6.6.1, with our DFT code for the band gap and the permittivities, and pydefect 0.10.1 for the correction", "known_error": "Hydrogen's levels were 0.13 eV from measured ones on average in eight semiconductors, though in wide gaps it came out deep where a shallow state is also seen."}, "notes": ["Charges from +1 to −1 were calculated, in a supercell of 64 atoms whose images lie 9.8 Å apart. There, at one mean-value k-point, away from Γ, VASP relaxed twelve defect structures with PBEsol, and then, with r²SCAN, the best at each charge that the defect held. A relaxation stops, often at its first step in the second functional, once it is predicted to gain under 4 meV more in the first or 8 meV in the second, and that gain is counted. One that runs out of steps may have up to 50 meV left. The size correction (after Kumagai and Oba) uses a static permittivity of 10.8 to 19.1 by axis.", "Only its likeliest places were calculated, so a lower one may have been missed. Only the nearest neighbours are listed, so longer bonds may be left out.", "In our tests on nine oxides of Zn, Cd or main-group metals, DD-RSH-CAM's gap was always wider than the measured one, by 0.7 eV on average. So this gap may be too wide, and levels may lie nearer one edge or both than is given.", "The remaining notes are on the crystal's structure and ground state.", "Er is calculated as trivalent, with its 4f electrons held in the core, so their moment and levels are left out. Its PAW file is pslibrary's, regenerated with an added f projector that was set by agreement with VASP.", "The gap in r²SCAN is usually too narrow, but the 4f levels that are left out, above all Pr's and Tb's, can really lie inside a wide gap, and make the real one narrower still."], "structure": {"cell": {"a": 6.565, "b": 13.037, "c": 5.847, "beta": 122.92}, "sites": [["Na", "4e", 0, 0.0557, 0.25], ["Na", "4e", 0, 0.8198, 0.25], ["Er", "4e", 0, 0.3067, 0.25], ["Er", "4e", 0, 0.5672, 0.25], ["O", "8f", 0.2056, 0.4365, 0.2082], ["O", "8f", 0.2296, 0.3119, 0.7099]], "relaxed_in": "r²SCAN", "starting_structure": "a measured one from the Crystallography Open Database"}, "values": {"host_band_gap_eV": 7.55, "stable_charges": [1, -1], "transition_levels": [{"charges": "+1/-1", "above_valence_band_eV": 5.36, "below_conduction_band_eV": 2.19}]}, "ground_state": {"method": "r²SCAN", "program": "our DFT code", "energy_above_hull_meV_per_atom": 0, "magnetic_order_without_4f_moments": "none"}, "notes_on_the_results": {"notes": ["VASP then ran DD-RSH-CAM on three of the defect's structures and on the perfect cell, with the atoms held. Those are the states that were stable in r²SCAN or might become so, and the hybrid hasn't tested any other charge. The valence-band top is the perfect cell's highest level, moved by r²SCAN's step from its k-point to the true top, and the gap of 7.6 eV is DD-RSH-CAM's by our DFT code. The 4f electrons of Er are held in the core, so any band edge, level or trapping that they would bring is left out. DD-RSH-CAM's share of exact exchange falls from 100% at short range to 29% at long range, which is the inverse of the crystal's electronic permittivity, and is half way between at 0.4 Å.", "As the Fermi level rises through the gap, the defect's charge goes from +1 to −1. (+1/−1) lies 5.36 eV above the valence-band top and 2.19 eV below the conduction-band bottom. It takes more than one electron at once (negative U), and there the charge 0 lies 1.30 eV higher.", "Counting from the valence-band top, the study from r²SCAN's energies, in HSE06's gap of 5.9 eV, has (+1/−1) at 4.04 eV. That puts (+1/−1) 1.84 eV below HSE06's conduction-band bottom.", "At a charge of +1, it has 1 O at 0.96 Å. At a charge of −1, it has 1 Er at 1.93 Å and 3 Na at 1.98 to 2.05 Å."]}, "run_times": {"this_property": ["Our DFT code, r²SCAN DFPT permittivity and Born charges with their ground state (16 atoms, 48 k-points, 576-point k-mesh for the field's response in a reduced basis): 3.2 min on 16 vCPUs (AMD EPYC).", "Our DFT code, RPA@r²SCAN dielectric matrix at one q-point with its ground state (16 atoms, 3 k-points, 876 empty bands, 150 eV screening cutoff): 20 s on 16 vCPUs (Intel Xeon).", "Our DFT code, DD-RSH-CAM single point (16 atoms, 36 k-points): 45 s on 16 vCPUs (AMD EPYC).", "Our DFT code, DD-RSH-CAM's screened stand-in single point with band energies (16 atoms, 36 k-points, bands at 2 k-points): 75 s on 16 vCPUs (AMD EPYC).", "Our DFT code, r²SCAN single point (16 atoms, 48 k-points): 14 s on 4 vCPUs (AMD EPYC).", "Our DFT code, HSE06 single point with band energies (16 atoms, 36 k-points, bands at 2 k-points): 74 s on 16 vCPUs (AMD EPYC).", "Our DFT code, r²SCAN single point with band energies (16 atoms, 90 k-points, bands at 4 k-points): 19 s on 4 vCPUs (AMD EPYC).", "Our DFT code, r²SCAN DFPT Γ-point phonons, permittivity and Born charges with their ground state (16 atoms, 48 k-points, 576-point k-mesh for the field's response in a reduced basis): 6.7 min on 16 vCPUs (AMD EPYC).", "pydefect, finite-size charge corrections, 14 runs: 2 s each on 4 vCPUs, summing to 28 s.", "Its runs, timed or not, include those on the perfect crystal, and the semilocal search for the defect's structures."]}}